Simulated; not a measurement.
{"film": "amorphous Si₃N₄", "guest": "Rh", "charge": "+1", "method": "Plane-wave PAW DFT in our DFT code, at Γ, in fixed periodic cells with one added atom of the guest. Many starts were proposed by a learned potential, and r²SCAN found every structure here, with a cutoff of 330 eV, coarse grids and a held total spin. Energies are single points at those structures, with a free spin and the program's search for lower electronic states, in r²SCAN, r²SCAN+rVV10 and PBEsol at 570 eV, and in HSE06 and DD-PBE0 at 510 eV. (The cutoffs are smooth, and the program's warnings quote their upper ends, 10% higher.) Another method may prefer another site, spin or path than r²SCAN's. DD-PBE0 is PBE0 with 1/ε∞ of exact exchange, here 0.24. A full shell with a wide gap was tested for a magnetic state only in r²SCAN. There is no spin–orbit coupling, and no thermal or zero-point term. A cell's highest filled and lowest empty Kohn–Sham levels are given where they lie at the guest, shifted for its images, which can put them outside the gap.", "cells": "The film is modelled by 6 periodic cells, with no surface, which were chosen from 32 for a low energy, a wide gap and few dangling bonds. First learned NEP potentials quenched them from the melt at a median rate of about 20 K/ps and a chosen density, with springs against gas molecules, and the learned PET-MAD-S 1.6 annealed those. r²SCAN, in an earlier build of our DFT code, then aged each by keeping whichever of over 100 local disturbances lowered it, and r²SCAN+rVV10 relaxed it to zero stress. This record uses 4 of them.", "check_against_measurements": "This film and charge haven't been checked. In the method's main check, which it missed, singly charged ions' barriers in SiO₂ and As₂Se₃ were about a quarter too low. Six looser comparisons were from 56% too low to 31% too high, and four disputed or doubtful measurements were missed by factors of 2 to 9.", "known_errors": "Cells' barriers scatter by a median 21% of their mean. A missed chain leaves a barrier too high, and a missed site too low. Searched twice as hard from another seed, 11 barriers under 2.8 eV moved by a mean of 7% (37% at worst). Higher ones are usually too high: 11 moved by a mean of 12% (39% at worst), mostly downwards. The RPA, at r²SCAN's structures, differed from 113 full shells' barriers by a mean of 4%, and VASP's r²SCAN from 14 barriers by 1%. In cells four times as large, 9 barriers at charge +1 moved by a mean of 1.4%, and 3 other saddles weren't found again. Real films have rarer and deeper traps, and other defects, than a few small cells do.", "film_alone": {"atoms_in_a_cell": {"N": 64, "Si": 48}, "density_g_per_cm3": 3.08, "r²SCAN_permittivity_at_Γ_as_a_median_of_three_cells": {"static": 8.44, "optical": 4.11}, "gap_at_Γ_eV": {"r²SCAN": 3.44, "r²SCAN+rVV10": 3.4, "PBEsol": 2.91, "HSE06": 4.31, "DD-PBE0": 4.98}, "flaws_summed_over_these_cells": {"N with 4 bonds": 14, "N with 2 bonds": 8, "Si with 5 bonds": 6}}, "definitions": "A cell's barrier is the highest top on the lowest chain of hops found that takes the guest from its lowest site to a site at least 10 Å away, and counts from the lowest site. The search, in r²SCAN, pulled the guest from the low sites in many directions, ran elastic bands between some of them, converged the saddles that mattered, and relaxed to both sides of each. The other methods were run only at the first site and r²SCAN's one or two highest tops, so they can miss their own highest. It's that atom's own barrier, with no field and no other defect. The charge is the whole cell's, and the barrier has no correction for its images. The film's strain energy is that of its atoms as they stand, with the guest taken away, over the untouched film. Its lasting change compares the last site with the first, each emptied and relaxed. Two of the film's atoms count as bonded up to 0.33 Å over their covalent radii's sum, unless both are Si, Ge, B or P and they share two or more N, O or C neighbours. A bond is listed as broken or made only if their distance also changes by over 0.5 Å, and a metal's contacts with metals, Si or Ge aren't listed.", "this_charge's_mean_energy_over_the_stablest_at_mid-gap_eV": {"r²SCAN": 0.63, "HSE06": 0.24}, "mean_barrier_eV": {"r²SCAN": 3.76, "r²SCAN+rVV10": 3.78, "PBEsol": 3.54, "HSE06": 3.78, "DD-PBE0": 3.79}, "methods_spread_percent_of_r²SCAN's": 7, "methods_agree_on_the_cells'_order": true, "rates": {"about": "log₁₀ of the rate a second of such a move, from each method's mean barrier, with an assumed prefactor of 10¹³ a second, no field, and the film and the charge unchanged. An error of 0.2 eV is 1.5 powers of ten at 400 °C.", "100 °C": {"r²SCAN": -37.8, "r²SCAN+rVV10": -38.1, "PBEsol": -34.8, "HSE06": -38.1, "DD-PBE0": -38.2, "r²SCAN's_slowest_and_fastest_cells": [-45.3, -29.2]}, "400 °C": {"r²SCAN": -15.2, "r²SCAN+rVV10": -15.3, "PBEsol": -13.5, "HSE06": -15.3, "DD-PBE0": -15.4, "r²SCAN's_slowest_and_fastest_cells": [-19.3, -10.4]}}, "by_cell": {"cell 1": {"search": "7 paths that a learned potential proposed, 444 pulls (36 of them drawing together atoms of the film that had lost a bond) and 20 bands met 115 sites and 36 converged saddles, in 12,173 force calls, of which the last 7,145 gained little or nothing.", "barrier_eV": {"r²SCAN": 3.13, "r²SCAN+rVV10": 3.14, "PBEsol": 3.04, "HSE06": 2.99, "DD-PBE0": 3.0}, "r²SCAN": {"lowest_site": {"film's_bonds_changed": {"broken": {"Si–N": 3}, "made": {"Si–N": 3}}, "neighbours_Å": "N 2.04, N 2.10, N 2.20, N 2.25, Si 2.28", "guest's_Bader_charge_e": 0.15, "cell's_moment_μB": 0, "highest_filled_level": {"over_the_film's_valence_edge_eV": -0.32, "share_on_the_guest": 0.5}, "lowest_empty_level": {"over_the_film's_valence_edge_eV": 2.66, "share_on_the_guest": 0.46}, "film's_strain_energy_eV": 2.13, "atoms_within_3.6_Å_of_the_guest_xyz": "N -1.39 -1.08 1.04; N -1.92 0.19 -0.84; N 1.55 0.63 -1.42; N 1.29 -1.01 1.54; Si -0.96 -1.99 -0.56; Si -0.31 -1.01 2.36; Si 1.09 -0.92 -2.22; Si 2.27 0.56 1.65; Si -2.80 -0.14 0.65; N -0.41 -1.78 -2.27; N -1.01 2.62 1.09; N -0.45 0.61 3.07; N 2.37 -1.71 -1.38; Si 3.08 -0.20 -0.97; N 1.97 2.29 1.31; N -0.11 -3.37 0.35; Si -2.46 1.20 -2.09; Si 1.57 2.22 -2.18; Si -1.68 1.81 2.50; Si 0.50 3.09 1.68"}, "highest_top": {"distance_from_the_lowest_site_Å": 4.3, "film's_bonds_changed_since_then": {"broken": {"Si–N": 1}, "made": {"Si–N": 1}}, "neighbours_Å": "N 2.13, N 2.14, N 2.14, N 2.24, Si 2.42, N 2.44, Si 2.56, Si 2.56", "guest's_Bader_charge_e": 0.36, "cell's_moment_μB": 0.0, "guest's_Hirshfeld_moment_μB": 0.02, "highest_filled_level": {"over_the_film's_valence_edge_eV": 0.28, "share_on_the_guest": 0.52}, "lowest_empty_level": {"over_the_film's_valence_edge_eV": 1.42, "share_on_the_guest": 0.56}, "film's_strain_energy_eV": 1.19, "atoms_within_3.6_Å_of_the_guest_xyz": "N -0.93 1.14 -1.54; N -0.05 -1.59 -1.42; N 2.01 -0.64 0.34; N -1.19 1.16 1.50; Si -0.16 -0.10 -2.41; N 0.98 2.23 0.14; Si 1.47 -1.92 -0.58; Si -1.99 -0.38 1.57; Si 0.45 1.80 1.77; Si 0.90 2.09 -1.61; N -2.69 -1.30 0.25; N 1.34 0.69 -2.65; N 0.98 0.63 3.03; N -1.18 -1.41 2.69; Si -2.52 1.56 -1.39; Si 0.34 -1.01 3.28; Si 3.50 0.04 0.57"}, "hops": [{"top_eV": 2.7, "neighbours_at_the_top_Å": "N 2.07, N 2.27, N 2.29, Si 2.32, Si 2.36, N 2.48, N 2.62", "next_site_eV": 1.11, "neighbours_there_Å": "N 2.01, N 2.14, N 2.15, Si 2.25, N 2.71", "guest_moves_Å": 4.5, "film's_largest_move_Å": 0.7, "lesser_sites_passed": 3}, {"top_eV": 3.13, "neighbours_at_the_top_Å": "N 2.13, N 2.14, N 2.14, N 2.24, Si 2.42, N 2.44, Si 2.56, Si 2.56", "next_site_eV": 1.93, "neighbours_there_Å": "N 2.07, N 2.08, N 2.10, N 2.14, Si 2.27, Si 2.29", "guest_moves_Å": 1.6, "film's_largest_move_Å": 0.8, "lesser_sites_passed": 1}, {"top_eV": 3.1, "neighbours_at_the_top_Å": "N 2.01, N 2.13, N 2.15, Si 2.17, N 2.28, Si 2.43, Si 2.46, N 2.59", "next_site_eV": 1.07, "neighbours_there_Å": "N 2.12, N 2.12, N 2.17, N 2.27, Si 2.33, Si 2.65", "guest_moves_Å": 3.7, "film's_largest_move_Å": 0.7, "lesser_sites_passed": 4}, {"top_eV": 3.1, "neighbours_at_the_top_Å": "N 2.06, N 2.07, N 2.23, Si 2.31, Si 2.37, N 2.39, Si 2.48", "next_site_eV": 1.57, "neighbours_there_Å": "N 2.06, N 2.19, N 2.26, N 2.52, Si 2.52, Si 3.09", "guest_moves_Å": 4.8, "film's_largest_move_Å": 0.2, "lesser_sites_passed": 2}, {"top_eV": 2.59, "neighbours_at_the_top_Å": "N 2.08, N 2.23, Si 2.53, N 2.53, Si 2.95", "next_site_eV": 1.86, "neighbours_there_Å": "N 2.16, N 2.18, N 2.20, Si 2.50, Si 3.00", "guest_moves_Å": 1.7, "film's_largest_move_Å": 0.2}, {"top_eV": 2.61, "top_is": "the highest point of a pull or a band, as no saddle converged", "neighbours_at_the_top_Å": "N 2.02, N 2.24, Si 2.37", "next_site_eV": 1.96, "neighbours_there_Å": "N 2.13, N 2.15, N 2.21, Si 2.36, N 2.56", "guest_moves_Å": 1.9, "film's_largest_move_Å": 0.2}], "film's_bonds_changed_at_the_end": {"broken": {"Si–N": 3}, "made": {"Si–N": 3}}, "lasting_change_in_the_film_eV": -0.19}}, "cell 2": {"search": "11 paths that a learned potential proposed, 468 pulls (70 of them drawing together atoms of the film that had lost a bond) and 21 bands met 165 sites and 57 converged saddles, in 15,039 force calls, of which the last 7,439 gained little or nothing.", "barrier_eV": {"r²SCAN": 4.32, "r²SCAN+rVV10": 4.34, "PBEsol": 3.95, "HSE06": 4.36, "DD-PBE0": 4.37}, "r²SCAN": {"lowest_site": {"film's_bonds_changed": {"broken": {"Si–N": 1}, "made": {"Si–N": 1}}, "neighbours_Å": "N 2.03, N 2.13, N 2.15, N 2.22, Si 2.22", "guest's_Bader_charge_e": 0.17, "cell's_moment_μB": 0, "highest_filled_level": {"over_the_film's_valence_edge_eV": 0.14, "share_on_the_guest": 0.4}, "lowest_empty_level": {"over_the_film's_valence_edge_eV": 2.51, "share_on_the_guest": 0.5}, "film's_strain_energy_eV": 2.35, "atoms_within_3.6_Å_of_the_guest_xyz": "N -0.26 -1.85 -0.80; N 0.77 1.98 0.24; N 1.56 -0.57 1.37; N -2.05 0.44 -0.74; Si -1.91 -0.80 0.80; Si 0.12 -1.41 -2.36; Si 0.51 -1.73 2.24; Si 1.76 1.23 2.04; Si 1.54 2.27 -1.35; N -1.12 -1.21 2.59; Si -0.44 2.78 1.26; N 1.85 -1.31 -2.10; N -0.71 -0.02 -3.05; Si -2.03 0.87 -2.38; Si -0.94 -3.14 -0.04; N 0.22 1.93 2.67; Si -3.11 1.33 0.32; N 1.63 1.22 -2.74; N -2.12 2.58 0.87; N -2.45 -2.41 0.39; N -3.19 0.06 1.45; Si 3.12 -1.49 0.98"}, "highest_top": {"distance_from_the_lowest_site_Å": 4.8, "film's_bonds_changed_since_then": {"broken": {"Si–N": 2}, "made": {"Si–N": 2}}, "neighbours_Å": "N 2.08, N 2.11, N 2.17, Si 2.19, Si 2.29, N 2.36", "guest's_Bader_charge_e": -0.0, "cell's_moment_μB": 0, "highest_filled_level": {"over_the_film's_valence_edge_eV": -0.25, "share_on_the_guest": 0.54}, "lowest_empty_level": {"over_the_film's_valence_edge_eV": 0.75, "share_on_the_guest": 0.41}, "film's_strain_energy_eV": 3.18, "atoms_within_3.6_Å_of_the_guest_xyz": "N 1.68 0.04 1.23; N -1.98 -0.63 -0.38; N 0.29 -1.49 -1.55; Si -0.86 -1.98 -0.36; Si 0.74 1.67 1.37; N -0.16 2.35 -0.12; Si 0.27 -0.03 -2.56; N 1.38 1.19 -2.16; Si -2.94 0.02 0.93; Si 2.35 -1.59 1.30; N -2.02 -0.24 2.37; Si 0.94 2.71 -1.52; Si -2.67 -0.13 -1.90; N -0.32 1.95 2.65; N -1.38 0.10 -3.04; Si -1.83 2.93 -0.08; N -2.74 1.85 1.06; N -0.50 -3.48 0.24; N 2.46 -2.56 -0.25"}, "hops": [{"top_eV": 2.07, "neighbours_at_the_top_Å": "N 2.07, N 2.22, Si 2.28, N 2.38, N 2.51, N 2.58, N 2.59", "next_site_eV": 1.16, "neighbours_there_Å": "N 2.01, N 2.08, N 2.13, N 2.21, Si 2.35, N 2.50, Si 2.53", "guest_moves_Å": 2.5, "film's_largest_move_Å": 0.7, "lesser_sites_passed": 2}, {"top_eV": 4.32, "neighbours_at_the_top_Å": "N 2.08, N 2.11, N 2.17, Si 2.19, Si 2.29, N 2.36", "next_site_eV": 0.83, "neighbours_there_Å": "N 2.08, N 2.17, N 2.19, Si 2.25, N 2.36, N 2.45, Si 2.50", "guest_moves_Å": 4.0, "film's_largest_move_Å": 0.5, "lesser_sites_passed": 6}, {"top_eV": 1.93, "neighbours_at_the_top_Å": "N 2.00, N 2.03, N 2.18, Si 2.35", "next_site_eV": 1.09, "neighbours_there_Å": "N 2.02, N 2.05, N 2.26, N 2.33, Si 2.44", "guest_moves_Å": 1.9, "film's_largest_move_Å": 0.5, "lesser_sites_passed": 1}, {"top_eV": 3.0, "top_is": "the highest point of a pull or a band, as no saddle converged", "neighbours_at_the_top_Å": "N 2.07, N 2.17, Si 2.29, Si 2.35, N 2.42, N 2.44, N 2.57", "next_site_eV": 1.72, "neighbours_there_Å": "N 2.07, N 2.08, N 2.09, Si 2.29, N 2.37, Si 2.45", "guest_moves_Å": 1.7, "film's_largest_move_Å": 0.9}, {"top_eV": 4.28, "neighbours_at_the_top_Å": "N 2.03, N 2.07, N 2.14, Si 2.22, Si 2.24, N 2.44, N 2.60", "next_site_eV": 1.21, "neighbours_there_Å": "N 2.03, N 2.20, N 2.21, N 2.64", "guest_moves_Å": 4.3, "film's_largest_move_Å": 1.0, "lesser_sites_passed": 3}, {"top_eV": 3.92, "top_is": "the highest point of a pull or a band, as no saddle converged", "neighbours_at_the_top_Å": "N 1.92, N 2.15, Si 2.23, N 2.26, Si 2.37, N 2.40, N 2.47", "next_site_eV": 3.66, "neighbours_there_Å": "N 1.89, N 2.06, N 2.19, Si 2.21, N 2.40", "guest_moves_Å": 5.4, "film's_largest_move_Å": 0.7, "lesser_sites_passed": 3}], "film's_bonds_changed_at_the_end": {"broken": {"Si–N": 2}, "made": {"Si–N": 1}}, "lasting_change_in_the_film_eV": 0.0}}, "cell 3": {"search": "6 paths that a learned potential proposed, 338 pulls and 22 bands met 75 sites and 18 converged saddles, in 8,031 force calls, of which the last 4,766 gained little or nothing.", "barrier_eV": {"r²SCAN": 3.44, "r²SCAN+rVV10": 3.48, "PBEsol": 3.33, "HSE06": 3.59, "DD-PBE0": 3.6}, "r²SCAN": {"lowest_site": {"film's_bonds_changed": "none", "neighbours_Å": "N 2.04, N 2.06, N 2.15, Si 2.38", "guest's_Bader_charge_e": 0.34, "cell's_moment_μB": 0, "highest_filled_level": {"over_the_film's_valence_edge_eV": 0.19, "share_on_the_guest": 0.56}, "lowest_empty_level": {"over_the_film's_valence_edge_eV": 1.86, "share_on_the_guest": 0.57}, "film's_strain_energy_eV": 0.91, "atoms_within_3.6_Å_of_the_guest_xyz": "N -0.19 -1.38 1.49; N 1.53 1.30 0.45; N 0.30 1.36 -1.63; Si 1.96 0.63 -1.20; Si -1.12 0.74 -2.28; Si 0.46 2.49 1.14; N -0.22 -2.17 -1.83; N -2.36 -0.40 -1.91; N 2.14 -0.93 -2.06; N 0.08 1.72 2.68; N 1.67 -2.81 0.19; Si -1.56 -1.56 2.43; Si 1.03 -2.54 1.82; Si 0.72 -1.27 -2.99; Si 2.82 -1.83 -0.69; N -0.89 3.31 0.42; Si 3.17 1.03 1.08; N 3.49 -0.29 -0.07; Si -1.83 -2.02 -2.32; N -0.38 -0.14 -3.57"}, "highest_top": {"distance_from_the_lowest_site_Å": 5.5, "film's_bonds_changed_since_then": {"broken": {"Si–N": 1}}, "neighbours_Å": "N 1.79, N 1.96, Si 2.36, N 2.69", "guest's_Bader_charge_e": 0.1, "cell's_moment_μB": 0.0, "guest's_Hirshfeld_moment_μB": 0.05, "highest_filled_level": {"over_the_film's_valence_edge_eV": -0.32, "share_on_the_guest": 0.35}, "lowest_empty_level": {"over_the_film's_valence_edge_eV": 0.28, "share_on_the_guest": 0.44}, "film's_strain_energy_eV": 4.24, "atoms_within_3.6_Å_of_the_guest_xyz": "N -0.99 -0.28 1.47; N 0.99 0.50 -1.61; Si 0.91 1.93 1.01; Si 1.64 -1.04 -1.53; Si -0.07 1.83 -1.72; N -1.77 1.48 -1.40; Si -0.01 -1.41 2.33; N 0.66 -2.42 -1.19; N 0.35 2.81 -0.35; N -1.38 -1.19 -2.38; N 2.68 -1.34 -0.01; Si -2.21 0.77 2.01; Si 1.49 -2.72 0.26; Si -2.58 0.02 -2.02; N 0.43 -2.87 1.59; N 2.63 1.68 1.09; N 1.30 -0.63 3.10"}, "hops": [{"top_eV": 0.96, "neighbours_at_the_top_Å": "N 1.95, N 2.27, N 2.58, N 2.69, Si 2.78, Si 2.82", "next_site_eV": 0.05, "neighbours_there_Å": "N 2.09, N 2.10, N 2.26, Si 2.49, N 2.52", "guest_moves_Å": 1.6, "film's_largest_move_Å": 0.3}, {"top_eV": 0.41, "neighbours_at_the_top_Å": "N 2.04, N 2.05, N 2.31", "next_site_eV": 0.05, "neighbours_there_Å": "N 2.03, N 2.11, N 2.28, N 2.59, Si 2.62", "guest_moves_Å": 1.1, "film's_largest_move_Å": 0.3}, {"top_eV": 3.37, "neighbours_at_the_top_Å": "N 1.94, N 2.01, N 2.18, Si 2.23, Si 2.23", "next_site_eV": 1.95, "neighbours_there_Å": "N 2.02, N 2.06, N 2.12, Si 2.26, N 2.29, Si 2.33, Si 2.52", "guest_moves_Å": 2.9, "film's_largest_move_Å": 0.6, "lesser_sites_passed": 3}, {"top_eV": 3.44, "neighbours_at_the_top_Å": "N 1.79, N 1.96, Si 2.36, N 2.69", "next_site_eV": 1.24, "neighbours_there_Å": "N 2.08, N 2.10, N 2.13, Si 2.23, Si 2.41, N 2.42, Si 2.47", "guest_moves_Å": 1.8, "film's_largest_move_Å": 0.7}, {"top_eV": 2.52, "top_is": "the highest point of a pull or a band, as no saddle converged", "neighbours_at_the_top_Å": "N 2.08, N 2.37, Si 2.41, N 2.54, N 2.73, Si 2.76", "next_site_eV": 0.77, "neighbours_there_Å": "N 2.13, N 2.15, N 2.16, N 2.25, Si 2.40", "guest_moves_Å": 3.4, "film's_largest_move_Å": 0.2, "lesser_sites_passed": 1}, {"top_eV": 1.75, "neighbours_at_the_top_Å": "N 2.18, N 2.19, N 2.22, N 2.31, Si 2.41, N 2.62", "next_site_eV": 1.7, "neighbours_there_Å": "N 2.18, N 2.19, N 2.20, N 2.31, Si 2.33, N 2.50", "guest_moves_Å": 1.1, "film's_largest_move_Å": 0.3}], "film's_bonds_changed_at_the_end": "none", "lasting_change_in_the_film_eV": 0.0}}, "cell 4": {"search": "5 paths that a learned potential proposed, 632 pulls (66 of them drawing together atoms of the film that had lost a bond) and 19 bands met 177 sites and 35 converged saddles, in 16,909 force calls, of which the last 7,353 gained little or nothing.", "barrier_eV": {"r²SCAN": 4.16, "r²SCAN+rVV10": 4.17, "PBEsol": 3.83, "HSE06": 4.18, "DD-PBE0": 4.19}, "r²SCAN": {"lowest_site": {"film's_bonds_changed": {"broken": {"Si–N": 2}, "made": {"Si–N": 1}}, "neighbours_Å": "N 2.00, Si 2.23, N 2.27, N 2.30, N 2.40, N 2.49", "guest's_Bader_charge_e": 0.21, "cell's_moment_μB": 0, "highest_filled_level": {"over_the_film's_valence_edge_eV": -0.05, "share_on_the_guest": 0.55}, "lowest_empty_level": {"over_the_film's_valence_edge_eV": 1.18, "share_on_the_guest": 0.52}, "film's_strain_energy_eV": 2.4, "atoms_within_3.6_Å_of_the_guest_xyz": "N 0.12 -1.15 1.64; Si -2.03 0.94 -0.10; N 0.27 1.08 -1.98; N -1.14 1.51 1.31; N 2.00 1.32 0.09; N 1.08 -2.14 -0.67; Si 1.12 2.36 -1.00; Si 0.43 -2.63 0.87; Si 1.03 -0.62 2.98; Si 1.31 0.00 -2.95; N -2.10 2.16 -1.28; Si 2.32 1.76 1.68; Si -1.61 0.78 2.87; Si -0.24 3.13 1.38; Si -1.20 1.83 -2.72; N 0.05 3.51 -0.27; Si 0.39 -2.76 -2.16; N -3.54 0.21 0.14; N 2.48 0.30 2.56"}, "highest_top": {"distance_from_the_lowest_site_Å": 8.2, "film's_bonds_changed_since_then": {"broken": {"Si–N": 3}, "made": {"Si–N": 3}}, "neighbours_Å": "N 1.95, N 1.98, Si 2.12, Si 2.35, N 2.45, N 2.47", "guest's_Bader_charge_e": 0.01, "cell's_moment_μB": 0.0, "guest's_Hirshfeld_moment_μB": 0.03, "highest_filled_level": {"over_the_film's_valence_edge_eV": 0.34, "share_on_the_guest": 0.44}, "lowest_empty_level": {"over_the_film's_valence_edge_eV": 1.28, "share_on_the_guest": 0.46}, "film's_strain_energy_eV": 5.03, "atoms_within_3.6_Å_of_the_guest_xyz": "N 0.45 0.08 1.89; N -0.95 -1.01 -1.41; Si 1.32 -0.77 -1.48; Si -0.40 1.58 1.70; N -0.06 2.44 0.23; N 1.09 -2.16 -0.46; N -1.98 1.10 1.39; Si -0.59 -2.52 -0.83; Si -2.67 1.63 -0.14; N 2.66 1.35 0.99; Si 1.77 1.05 2.40; Si -0.42 2.77 -1.48; Si -2.29 -0.45 -2.19; N 2.94 -0.33 -1.30; N -3.25 0.21 -0.89; N -1.46 -3.05 0.50; N 1.05 -1.02 -3.17; Si 3.52 0.04 0.30; N 0.49 2.08 -2.83"}, "hops": [{"top_eV": 1.51, "neighbours_at_the_top_Å": "N 2.05, N 2.09, N 2.10, N 2.42, Si 2.65", "next_site_eV": 0.32, "neighbours_there_Å": "N 2.03, N 2.06, N 2.15, N 2.22", "guest_moves_Å": 1.7, "film's_largest_move_Å": 1.1, "lesser_sites_passed": 1}, {"top_eV": 3.05, "neighbours_at_the_top_Å": "N 2.00, N 2.56", "next_site_eV": 1.86, "neighbours_there_Å": "N 2.03, N 2.13, N 2.19, N 2.19, Si 2.35, Si 2.47", "guest_moves_Å": 3.7, "film's_largest_move_Å": 0.9, "lesser_sites_passed": 3}, {"top_eV": 2.67, "neighbours_at_the_top_Å": "N 1.98, N 2.18, N 2.21, Si 2.27, N 2.33, N 2.68", "next_site_eV": 0.43, "neighbours_there_Å": "N 2.07, N 2.12, N 2.20, N 2.23, Si 2.39, Si 2.43, Si 3.12", "guest_moves_Å": 2.3, "film's_largest_move_Å": 0.2, "lesser_sites_passed": 1}, {"top_eV": 1.31, "neighbours_at_the_top_Å": "N 2.06, N 2.10, N 2.24, Si 2.53, N 2.68", "next_site_eV": 0.38, "neighbours_there_Å": "N 2.11, N 2.12, N 2.20, N 2.24, Si 2.26, N 2.56", "guest_moves_Å": 2.0, "film's_largest_move_Å": 0.2}, {"top_eV": 4.16, "neighbours_at_the_top_Å": "N 1.95, N 1.98, Si 2.12, Si 2.35, N 2.45, N 2.47", "next_site_eV": 2.89, "neighbours_there_Å": "N 2.02, Si 2.17, N 2.20, Si 2.27, N 2.32", "guest_moves_Å": 3.2, "film's_largest_move_Å": 1.7, "lesser_sites_passed": 4}, {"top_eV": 3.73, "neighbours_at_the_top_Å": "N 2.10, Si 2.21, Si 2.44, N 2.67, Si 2.90, Si 3.09", "next_site_eV": 3.68, "neighbours_there_Å": "N 2.08, Si 2.29, Si 2.32, N 2.44", "guest_moves_Å": 1.6, "film's_largest_move_Å": 0.6}], "film's_bonds_changed_at_the_end": {"broken": {"Si–N": 5}, "made": {"Si–N": 4, "N–N": 1}}, "lasting_change_in_the_film_eV": 3.29}}}, "doubts": ["Some of these results are doubtful; see the notes after them."], "notes_on_the_results": {"doubts": ["At the lowest site in cell 1, the guest binds to or undoes a flaw of the cell's own (N with 2 bonds, N with 4 bonds), which may hold some of the charge, and may be rarer in a real film.", "At the lowest site in cell 2, the guest binds to or undoes a flaw of the cell's own (Si with 5 bonds), which may hold some of the charge, and may be rarer in a real film.", "At the highest top in cell 3, the state in HSE06 and DD-PBE0 has a moment of about 2 μB, but the structure was found with 0.", "At the lowest site in cell 3, the guest binds to or undoes a flaw of the cell's own (N with 2 bonds), which may hold some of the charge, and may be rarer in a real film.", "At the lowest site in cell 4, the guest binds to or undoes a flaw of the cell's own (N with 2 bonds, N with 4 bonds), which may hold some of the charge, and may be rarer in a real film.", "In cell 4 the guest leaves the film damaged, so a lower way probably exists, which may be a collective one."]}, "run_times": ["further relaxations at one charge, in r²SCAN at the searches' cutoff, in our DFT code, 4 runs (113 atoms): 54 to 73 s each on one H200.", "a stretch of the search for hops, in r²SCAN at the searches' cutoff, in our DFT code, 8 runs (113 atoms): 340 to 1,421 s each on one H200.", "searches for saddles and their ends with a learned potential, and not DFT, 8 runs (113 atoms): 326 to 563 s each on one shared H100.", "saddles from proposed paths, in r²SCAN at the searches' cutoff, in our DFT code, 2 runs (113 atoms): 93 to 119 s each on one H100.", "single points in r²SCAN, with the search for lower states, in our DFT code, 14 runs (112 to 113 atoms): 39 to 1,067 s each on 8 vCPUs (AMD EPYC).", "single points in r²SCAN, then r²SCAN+rVV10, then PBEsol, with the search for lower states, in our DFT code, 11 runs (113 atoms): 162 to 570 s each on 8 vCPUs (AMD EPYC).", "single points in HSE06, then DD-PBE0, with the search for lower states, in our DFT code, 11 runs (113 atoms): 27 to 55 s each on one H200.", "relaxations of the film with the guest taken out, in r²SCAN at the searches' cutoff, in our DFT code, 4 runs (112 atoms): 187 to 352 s each on 4 vCPUs (AMD EPYC).", "saddles from proposed paths, in r²SCAN at the searches' cutoff, in our DFT code, 2 runs (113 atoms): 59 to 211 s each on one H200.", "bands that could complete a lower chain, in r²SCAN at the searches' cutoff, in our DFT code, 2 runs (113 atoms): 36 to 52 s each on one H100."]}